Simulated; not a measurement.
{"material": "NbPd₃ on Si(111)", "family": "metallic compounds on silicon and germanium", "design": {"semiconductor": "Si", "face": "(111)", "contact": "NbPd3"}, "name": "NbPd₃ on Si(111)", "semiconductor": "Si", "semiconductor_face": "(111)", "contact": "NbPd3", "contact_structure": "relaxed from COD 1538101", "contact_space_group": "I4/mmm", "spin": "none, so any magnetic order is left out", "terminating_element": null, "segregated_element": null, "method": "Periodic cells of alternating semiconductor and contact, each with two interfaces and its own orientation of the contact, which takes the strain. The learned potential PET-MAD chose each cell's endings and arrangement. Our DFT code then relaxed all but the semiconductor's middle in r²SCAN (PAW, 480 eV). A barrier joins r²SCAN's Fermi level to the bulk's HSE06 band edges through the electrostatic potential in that middle, with spin–orbit coupling in the valence edge. It and the interface energy are means of the cell's two interfaces. The interface energy is against the bulk semiconductor and the strained contact, whose strain energy is the learned potential's, at the chemical potentials given, which are in the middle of any range that is left free, and against the pure element for any added atoms. That with no reservoir has each cell at the potentials that favour it least, of those that the two crystals allow. A relaxation has settled once its forces are under 0.12 eV/Å and the next step promises under 0.03 eV, or once they are under 0.35 eV/Å and two steps have gained under 0.03 eV.", "check_against_measurements": {"summary": "This method failed its comparison with measurements on such contacts. Against published barriers of 12 compound contacts on Si and Ge, half of them sputtered nitrides and most with one reading, it was 0.30 eV off (root mean square). The difference between two contacts was 0.36 eV off, which is worse than the 0.26 eV of predicting none, and had the right sign in only 7 of 18 pairs that differ by 0.2 eV or more. Three of the nitrides, including the worst miss, had an amorphous layer at the interface, which the calculation lacks, but it fails without them too. SiGe and interface energies are unchecked. So these values are this method's, and aren't known to be a real contact's.", "properties": {}}, "notes": ["every interface is clean and at 0 K; the search lets the outer 3 to 4 Å of each crystal mix, which for a reactive metal can take up most or all of the contact, as that may be only 11 Å thick", "the search is short and can miss the lowest arrangement, and the barriers have no image lowering or band bending", "the k-mesh is shifted to leave out the zone's centre, so states at a band's very edge aren't sampled; a negative barrier means that the Fermi level lies in the band, and its size is rough", "VASP supplied the band edges' small steps from the k-mesh to the true extrema, and the spin–orbit shift"], "caution": "Some of these results are doubtful; see the notes after them.", "electron_barrier_eV": 0.58, "hole_barrier_eV": 0.54, "hse06_band_gap_eV": 1.12, "interface_energy_J_per_m2": -0.27, "interface_energy_with_no_reservoir_J_per_m2": 0.11, "values_are": "means over the cells", "cells_without_a_result": 0, "barrier_standard_error_eV": 0.07, "barrier_standard_error_is": "from the 0.14 eV by which such a contact's cells usually scatter", "chemical_potentials_against_the_elements_eV": {"Si": 0.0, "Nb": -0.89, "Pd": -0.3}, "cells": [{"contact_face": "(101)", "contact_strains_percent": [4.6, -6.2], "area_angstrom2": 102.5, "formula": "Nb18Pd75Si127", "electron_barrier_eV": 0.64, "hole_barrier_eV": 0.48, "interface_energy_J_per_m2": -0.4, "rough_electron_barriers_at_the_semiconductors_upper_and_lower_faces_from_the_field_in_its_middle_eV": [0.71, 0.57], "depth_of_the_deepest_atom_whose_bonding_differs_from_the_bulks_angstrom": 4.0, "k_mesh": [4, 2, 1], "largest_force_eV_per_angstrom": 0.104, "relaxation_settled": true, "thickest_mixed_layer_angstrom": 3.7, "contact_atoms": 93, "contact_atoms_over_3.6_angstrom_from_the_semiconductors": 32, "structure_from_the_learned_potential": {"lattice_angstrom": [[-7.693, 0.0, 0.0], [3.846, -13.324, 0.0], [0.106, 0.136, 37.779]], "species": ["Nb", "Nb", "Nb", "Nb", "Nb", "Nb", "Pd", "Pd", "Si", "Pd", "Pd", "Pd", "Si", "Si", "Pd", "Pd", "Pd", "Pd", "Si", "Si", "Pd", "Si", "Pd", "Si", "Pd", "Si", "Si", "Pd", "Pd", "Pd", "Pd", "Pd", "Pd", "Pd", "Si", "Pd", "Si", "Si", "Si", "Si", "Si", "Si", "Si", "Si", "Si", "Si", "Si", "Si", "Si", "Si", "Si", "Si", "Si", "Si", "Si", "Si", "Si", "Si", "Si", "Si", "Si", "Si", "Si", "Si", "Si", "Si", "Si", "Si", "Si", "Si", "Si", "Si", "Si", "Si", "Si", "Si", "Si", "Si", "Si", "Si", "Si", "Si", "Si", "Si", "Si", "Si", "Si", "Si", "Si", "Si", "Si", "Si", "Si", "Si", "Si", "Si", "Si", "Si", "Si", "Si", "Si", "Si", "Si", "Si", "Si", "Si", "Si", "Si", "Si", "Si", "Si", "Si", "Si", "Si", "Si", "Si", "Si", "Si", "Si", "Si", "Si", "Si", "Si", "Si", "Si", "Si", "Si", "Si", "Si", "Si", "Si", "Si", "Si", "Si", "Si", "Si", "Si", "Si", "Si", "Si", "Si", "Si", "Si", "Si", "Si", "Si", "Pd", "Pd", "Pd", "Pd", "Pd", "Si", "Pd", "Si", "Pd", "Pd", "Pd", "Si", "Si", "Si", "Pd", "Pd", "Pd", "Pd", "Pd", "Si", "Pd", "Pd", "Pd", "Pd", "Pd", "Si", "Nb", "Nb", "Nb", "Nb", "Nb", "Nb", "Pd", "Pd", "Pd", "Pd", "Pd", "Pd", "Pd", "Pd", "Pd", "Pd", "Pd", "Pd", "Pd", "Pd", "Pd", "Pd", "Pd", "Pd", "Nb", "Nb", "Nb", "Nb", "Nb", "Nb", "Pd", "Pd", "Pd", "Pd", "Pd", "Pd", "Pd", "Pd", "Pd", "Pd", "Pd", "Pd", "Pd", "Pd", "Pd", "Pd", "Pd", "Pd"], "cartesian_positions_angstrom": [[-0.338, -11.053, -17.107], [0.856, -6.613, -17.084], [-5.498, -2.09, -17.092], [2.936, -13.248, -16.893], [-2.229, -4.408, -16.967], [-3.628, -8.878, -16.855], [-2.624, -1.962, -16.106], [-0.832, -8.609, -16.024], [2.354, -10.631, -15.82], [0.564, -4.101, -16.022], [-1.953, -12.993, -15.954], [-4.006, -6.33, -15.888], [-4.599, -3.93, -15.543], [-2.312, -10.576, -15.403], [0.949, -12.531, -15.304], [-1.195, -5.985, -15.008], [1.746, -8.293, -14.954], [0.082, -1.588, -14.904], [1.545, -5.888, -14.669], [-2.709, -7.844, -14.506], [-4.746, -1.742, -14.433], [-0.616, -3.808, -13.912], [-2.995, -3.936, -13.827], [-2.19, -1.495, -13.803], [-3.96, -9.796, -13.734], [-0.343, -8.86, -13.681], [-6.17, -0.019, -13.583], [1.186, -10.588, -13.272], [3.066, -12.767, -13.285], [-5.892, -4.018, -13.24], [-1.639, -10.988, -13.086], [-4.258, -6.562, -12.936], [0.073, -13.2, -12.744], [0.478, -6.775, -12.695], [2.13, -8.446, -12.261], [-2.032, -8.127, -12.1], [-3.756, -4.376, -11.55], [-3.782, -11.071, -11.515], [-0.008, -4.418, -11.494], [-1.858, -1.023, -11.37], [-5.628, -1.108, -11.37], [0.056, -11.19, -11.163], [-3.732, -13.283, -10.666], [-1.883, -3.255, -10.667], [-5.711, -3.372, -10.649], [-3.206, -6.503, -10.638], [-1.874, -9.976, -10.599], [-0.763, -6.578, -10.614], [2.014, -10.043, -10.563], [-3.763, -0.069, -10.328], [-3.829, -6.666, -8.345], [-0.071, -6.685, -8.33], [-1.893, -3.331, -8.283], [-7.679, 0.007, -8.275], [-5.76, -3.335, -8.269], [-1.93, -9.992, -8.245], [1.94, -9.95, -8.216], [-3.825, -0.016, -8.045], [-5.791, -5.583, -7.545], [0.013, -2.213, -7.473], [-0.014, -8.878, -7.469], [-1.94, -5.545, -7.458], [-3.827, -8.854, -7.461], [-1.937, -12.206, -7.444], [1.966, -12.187, -7.443], [-3.823, -2.271, -7.439], [0.0, -2.221, -5.104], [1.923, -12.214, -5.104], [0.0, -8.883, -5.104], [-3.846, -2.221, -5.104], [-1.923, -12.214, -5.104], [-3.846, -8.883, -5.104], [-5.77, -5.552, -5.104], [-1.923, -5.552, -5.104], [-5.77, -1.11, -4.318], [-3.846, -11.104, -4.318], [1.923, -7.773, -4.318], [-1.923, -1.11, -4.318], [0.0, -11.104, -4.318], [-1.923, -7.773, -4.318], [-3.846, -4.442, -4.318], [0.0, -4.442, -4.318], [-5.77, -1.11, -1.963], [-3.846, -11.104, -1.963], [1.923, -7.773, -1.963], [-1.923, -1.11, -1.963], [0.0, -11.104, -1.963], [-1.923, -7.773, -1.963], [-3.846, -4.442, -1.963], [0.0, -4.442, -1.963], [-3.846, 0.0, -1.178], [-1.923, -9.993, -1.178], [-3.846, -6.662, -1.178], [0.0, 0.0, -1.178], [1.923, -9.993, -1.178], [0.0, -6.662, -1.178], [-1.923, -3.331, -1.178], [-5.77, -3.331, -1.178], [-3.846, 0.0, 1.178], [-1.923, -9.993, 1.178], [-3.846, -6.662, 1.178], [0.0, 0.0, 1.178], [1.923, -9.993, 1.178], [0.0, -6.662, 1.178], [-1.923, -3.331, 1.178], [-5.77, -3.331, 1.178], [1.923, -12.214, 1.963], [0.0, -8.883, 1.963], [-1.923, -5.552, 1.963], [-1.923, -12.214, 1.963], [-3.846, -8.883, 1.963], [-5.77, -5.552, 1.963], [0.0, -2.221, 1.963], [-3.846, -2.221, 1.963], [1.923, -12.214, 4.318], [0.0, -8.883, 4.318], [-1.923, -5.552, 4.318], [-1.923, -12.214, 4.318], [-3.846, -8.883, 4.318], [-5.77, -5.552, 4.318], [0.0, -2.221, 4.318], [-3.846, -2.221, 4.318], [-3.846, -11.104, 5.104], [1.923, -7.773, 5.104], [0.0, -4.442, 5.104], [0.0, -11.104, 5.104], [-1.923, -7.773, 5.104], [-3.846, -4.442, 5.104], [-5.77, -1.11, 5.104], [-1.923, -1.11, 5.104], [0.104, -4.491, 7.399], [-1.929, -1.016, 7.422], [-1.904, -7.756, 7.43], [0.032, -11.09, 7.485], [-3.812, -4.432, 7.482], [-5.729, -1.093, 7.491], [-3.86, -10.996, 7.504], [1.911, -7.774, 7.503], [-1.838, -3.348, 8.11], [-3.813, -6.65, 8.252], [-1.879, -9.945, 8.252], [-0.016, -6.662, 8.325], [-0.006, -13.303, 8.335], [3.794, -13.234, 8.338], [-5.731, -3.421, 8.422], [1.864, -9.938, 8.46], [-6.678, -1.535, 9.697], [-0.155, -4.235, 9.832], [-1.863, -1.72, 9.854], [-4.27, -11.318, 9.936], [-5.478, -7.281, 10.069], [-1.312, -9.366, 10.505], [-0.692, -6.958, 10.602], [-3.101, -6.659, 10.601], [-5.124, -4.601, 10.741], [-4.105, -0.359, 10.682], [1.119, -9.7, 10.763], [-3.779, -2.755, 10.819], [1.489, -12.142, 11.019], [-0.45, -2.594, 11.519], [-3.479, -8.992, 11.594], [-2.295, -4.584, 11.69], [-0.404, -0.152, 11.828], [-0.793, -11.33, 11.948], [-5.738, -2.118, 12.123], [1.113, -6.649, 12.143], [0.446, -4.37, 12.771], [-4.083, -6.46, 12.748], [-2.597, -1.944, 12.774], [-0.724, -8.661, 12.788], [2.534, -10.894, 12.832], [-1.991, -13.175, 12.983], [-4.411, -3.987, 13.626], [0.81, -12.857, 13.703], [2.0, -8.494, 13.711], [-2.616, -10.616, 13.693], [-1.272, -6.255, 13.718], [0.028, -1.823, 14.019], [0.284, -10.445, 14.554], [1.558, -5.996, 14.616], [-2.954, -8.199, 14.522], [-1.692, -3.787, 14.546], [3.518, -12.66, 14.591], [-4.799, -1.518, 14.58], [-0.182, -7.969, 15.465], [-6.538, -3.545, 15.496], [-3.424, -5.744, 15.435], [-2.121, -1.294, 15.514], [-4.673, -10.19, 15.52], [-1.475, -12.388, 15.418], [-1.914, -9.913, 16.34], [-0.637, -5.482, 16.362], [-5.102, -7.713, 16.398], [-3.83, -3.273, 16.37], [1.3, -12.141, 16.394], [-7.002, -1.025, 16.446], [-3.62, -11.878, 17.274], [-2.351, -7.465, 17.241], [0.865, -9.688, 17.278], [-5.517, -5.275, 17.288], [-4.257, -0.801, 17.28], [-1.062, -3.019, 17.256], [-0.841, -11.658, 18.108], [0.426, -7.248, 18.146], [-4.028, -9.444, 18.178], [-2.766, -5.026, 18.136], [-1.461, -0.553, 18.177], [-5.974, -2.793, 18.146], [-1.318, -9.175, 19.032], [-0.03, -4.732, 19.034], [-4.508, -6.984, 19.098], [-3.19, -2.547, 19.023], [1.974, -11.403, 19.087], [-6.403, -0.256, 19.04], [-3.029, -11.167, 20.024], [-1.79, -6.719, 19.987], [1.49, -8.966, 20.075], [-4.934, -4.511, 19.917], [-3.623, -0.059, 19.918], [-0.421, -2.249, 19.971]]}, "structure_relaxed_in_r2scan": {"lattice_angstrom": [[-7.693, 0.0, 0.0], [3.846, -13.324, 0.0], [0.072, 0.119, 37.791]], "species": ["Nb", "Nb", "Nb", "Nb", "Nb", "Nb", "Pd", "Pd", "Si", "Pd", "Pd", "Pd", "Si", "Si", "Pd", "Pd", "Pd", "Pd", "Si", "Si", "Pd", "Si", "Pd", "Si", "Pd", "Si", "Si", "Pd", "Pd", "Pd", "Pd", "Pd", "Pd", "Pd", "Si", "Pd", "Si", "Si", "Si", "Si", "Si", "Si", "Si", "Si", "Si", "Si", "Si", "Si", "Si", "Si", "Si", "Si", "Si", "Si", "Si", "Si", "Si", "Si", "Si", "Si", "Si", "Si", "Si", "Si", "Si", "Si", "Si", "Si", "Si", "Si", "Si", "Si", "Si", "Si", "Si", "Si", "Si", "Si", "Si", "Si", "Si", "Si", "Si", "Si", "Si", "Si", "Si", "Si", "Si", "Si", "Si", "Si", "Si", "Si", "Si", "Si", "Si", "Si", "Si", "Si", "Si", "Si", "Si", "Si", "Si", "Si", "Si", "Si", "Si", "Si", "Si", "Si", "Si", "Si", "Si", "Si", "Si", "Si", "Si", "Si", "Si", "Si", "Si", "Si", "Si", "Si", "Si", "Si", "Si", "Si", "Si", "Si", "Si", "Si", "Si", "Si", "Si", "Si", "Si", "Si", "Si", "Si", "Si", "Si", "Si", "Si", "Pd", "Pd", "Pd", "Pd", "Pd", "Si", "Pd", "Si", "Pd", "Pd", "Pd", "Si", "Si", "Si", "Pd", "Pd", "Pd", "Pd", "Pd", "Si", "Pd", "Pd", "Pd", "Pd", "Pd", "Si", "Nb", "Nb", "Nb", "Nb", "Nb", "Nb", "Pd", "Pd", "Pd", "Pd", "Pd", "Pd", "Pd", "Pd", "Pd", "Pd", "Pd", "Pd", "Pd", "Pd", "Pd", "Pd", "Pd", "Pd", "Nb", "Nb", "Nb", "Nb", "Nb", "Nb", "Pd", "Pd", "Pd", "Pd", "Pd", "Pd", "Pd", "Pd", "Pd", "Pd", "Pd", "Pd", "Pd", "Pd", "Pd", "Pd", "Pd", "Pd"], "cartesian_positions_angstrom": [[-0.308, -11.052, -17.112], [0.87, -6.595, -17.11], [-5.507, -2.056, -17.081], [2.982, -13.257, -16.97], [-2.194, -4.388, -16.995], [-3.652, -8.9, -16.829], [-2.588, -1.97, -16.118], [-0.839, -8.572, -16.032], [2.255, -10.569, -15.85], [0.578, -4.094, -16.032], [-1.916, -12.958, -15.914], [-3.96, -6.301, -15.867], [-4.569, -3.915, -15.577], [-2.247, -10.547, -15.428], [1.041, -12.562, -15.334], [-1.196, -5.985, -15.032], [1.69, -8.274, -14.892], [0.098, -1.57, -14.948], [1.579, -5.894, -14.683], [-2.724, -7.829, -14.483], [-4.726, -1.775, -14.44], [-0.637, -3.758, -13.935], [-3.01, -4.007, -13.852], [-2.176, -1.543, -13.784], [-3.97, -9.814, -13.796], [-0.362, -8.89, -13.703], [-6.165, -0.066, -13.58], [1.171, -10.613, -13.324], [3.086, -12.807, -13.244], [-5.897, -4.042, -13.246], [-1.667, -11.01, -13.101], [-4.282, -6.607, -12.888], [0.078, -13.22, -12.75], [0.462, -6.772, -12.689], [2.105, -8.488, -12.273], [-2.01, -8.169, -12.11], [-3.763, -4.385, -11.556], [-3.825, -11.074, -11.531], [0.009, -4.432, -11.529], [-1.863, -1.054, -11.362], [-5.65, -1.081, -11.329], [0.051, -11.205, -11.191], [-3.767, -13.29, -10.631], [-1.886, -3.301, -10.664], [-5.705, -3.359, -10.668], [-3.203, -6.505, -10.637], [-1.899, -10.031, -10.603], [-0.787, -6.571, -10.611], [1.982, -10.051, -10.546], [-3.759, -0.085, -10.331], [-3.823, -6.666, -8.344], [-0.071, -6.676, -8.335], [-1.89, -3.34, -8.284], [-7.698, 0.01, -8.255], [-5.764, -3.334, -8.286], [-1.939, -9.995, -8.248], [1.927, -9.948, -8.199], [-3.835, -0.011, -8.05], [-5.787, -5.579, -7.55], [0.01, -2.218, -7.472], [-0.026, -8.87, -7.467], [-1.939, -5.549, -7.452], [-3.832, -8.853, -7.458], [-1.947, -12.208, -7.444], [1.95, -12.182, -7.437], [-3.824, -2.27, -7.446], [0.0, -2.221, -5.104], [1.923, -12.214, -5.104], [0.0, -8.883, -5.104], [-3.846, -2.221, -5.104], [-1.923, -12.214, -5.104], [-3.846, -8.883, -5.104], [-5.77, -5.552, -5.104], [-1.923, -5.552, -5.104], [-5.77, -1.11, -4.318], [-3.846, -11.104, -4.318], [1.923, -7.773, -4.318], [-1.923, -1.11, -4.318], [0.0, -11.104, -4.318], [-1.923, -7.773, -4.318], [-3.846, -4.442, -4.318], [0.0, -4.442, -4.318], [-5.77, -1.11, -1.963], [-3.846, -11.104, -1.963], [1.923, -7.773, -1.963], [-1.923, -1.11, -1.963], [0.0, -11.104, -1.963], [-1.923, -7.773, -1.963], [-3.846, -4.442, -1.963], [0.0, -4.442, -1.963], [-3.846, 0.0, -1.178], [-1.923, -9.993, -1.178], [-3.846, -6.662, -1.178], [0.0, 0.0, -1.178], [1.923, -9.993, -1.178], [0.0, -6.662, -1.178], [-1.923, -3.331, -1.178], [-5.77, -3.331, -1.178], [-3.846, 0.0, 1.178], [-1.923, -9.993, 1.178], [-3.846, -6.662, 1.178], [0.0, 0.0, 1.178], [1.923, -9.993, 1.178], [0.0, -6.662, 1.178], [-1.923, -3.331, 1.178], [-5.77, -3.331, 1.178], [1.923, -12.214, 1.963], [0.0, -8.883, 1.963], [-1.923, -5.552, 1.963], [-1.923, -12.214, 1.963], [-3.846, -8.883, 1.963], [-5.77, -5.552, 1.963], [0.0, -2.221, 1.963], [-3.846, -2.221, 1.963], [1.923, -12.214, 4.318], [0.0, -8.883, 4.318], [-1.923, -5.552, 4.318], [-1.923, -12.214, 4.318], [-3.846, -8.883, 4.318], [-5.77, -5.552, 4.318], [0.0, -2.221, 4.318], [-3.846, -2.221, 4.318], [-3.846, -11.104, 5.104], [1.923, -7.773, 5.104], [0.0, -4.442, 5.104], [0.0, -11.104, 5.104], [-1.923, -7.773, 5.104], [-3.846, -4.442, 5.104], [-5.77, -1.11, 5.104], [-1.923, -1.11, 5.104], [0.094, -4.49, 7.41], [-1.906, -1.005, 7.414], [-1.914, -7.748, 7.416], [0.044, -11.091, 7.485], [-3.818, -4.435, 7.506], [-5.698, -1.104, 7.488], [-3.867, -10.982, 7.504], [1.914, -7.763, 7.524], [-1.84, -3.322, 8.102], [-3.81, -6.652, 8.286], [-1.872, -9.94, 8.222], [-0.028, -6.672, 8.291], [0.02, -13.301, 8.323], [3.832, -13.232, 8.267], [-5.744, -3.392, 8.392], [1.865, -9.936, 8.439], [-6.719, -1.525, 9.69], [-0.146, -4.248, 9.844], [-1.899, -1.691, 9.854], [-4.297, -11.357, 9.927], [-5.368, -7.323, 10.205], [-1.249, -9.304, 10.435], [-0.621, -6.958, 10.588], [-3.018, -6.674, 10.608], [-5.122, -4.582, 10.7], [-4.146, -0.336, 10.691], [1.12, -9.721, 10.76], [-3.76, -2.752, 10.814], [1.463, -12.138, 11.06], [-0.458, -2.575, 11.482], [-3.343, -9.021, 11.606], [-2.278, -4.581, 11.672], [-0.387, -0.154, 11.818], [-0.894, -11.277, 11.906], [-5.719, -2.151, 12.107], [1.099, -6.63, 12.187], [0.394, -4.356, 12.776], [-4.069, -6.457, 12.73], [-2.62, -1.959, 12.79], [-0.651, -8.651, 12.798], [2.609, -10.866, 12.812], [-1.98, -13.199, 12.999], [-4.423, -3.998, 13.639], [0.839, -12.821, 13.629], [2.031, -8.502, 13.703], [-2.569, -10.624, 13.761], [-1.304, -6.259, 13.683], [0.003, -1.832, 13.996], [0.291, -10.446, 14.564], [1.554, -5.996, 14.59], [-2.956, -8.204, 14.515], [-1.719, -3.786, 14.544], [3.535, -12.649, 14.603], [-4.786, -1.504, 14.573], [-0.195, -7.973, 15.47], [-6.52, -3.542, 15.499], [-3.432, -5.744, 15.443], [-2.137, -1.283, 15.522], [-4.678, -10.191, 15.533], [-1.462, -12.394, 15.456], [-1.916, -9.911, 16.357], [-0.64, -5.474, 16.335], [-5.122, -7.713, 16.381], [-3.844, -3.268, 16.367], [1.315, -12.141, 16.407], [-7.007, -1.035, 16.436], [-3.603, -11.872, 17.264], [-2.343, -7.457, 17.232], [0.858, -9.682, 17.264], [-5.526, -5.275, 17.282], [-4.235, -0.807, 17.28], [-1.079, -3.026, 17.238], [-0.839, -11.65, 18.128], [0.418, -7.242, 18.126], [-4.035, -9.435, 18.182], [-2.797, -5.032, 18.125], [-1.446, -0.552, 18.178], [-5.968, -2.792, 18.152], [-1.322, -9.153, 19.037], [-0.051, -4.742, 18.999], [-4.533, -6.984, 19.092], [-3.167, -2.544, 19.02], [2.014, -11.396, 19.088], [-6.387, -0.25, 19.035], [-3.01, -11.165, 20.028], [-1.81, -6.702, 19.98], [1.448, -8.978, 20.06], [-4.931, -4.501, 19.928], [-3.609, -0.058, 19.917], [-0.412, -2.26, 19.958]]}}, {"contact_face": "(101)", "contact_strains_percent": [4.6, -6.2], "area_angstrom2": 102.5, "formula": "Nb18Pd75Si116", "electron_barrier_eV": 0.55, "hole_barrier_eV": 0.57, "interface_energy_J_per_m2": -0.38, "rough_electron_barriers_at_the_semiconductors_upper_and_lower_faces_from_the_field_in_its_middle_eV": [0.68, 0.43], "depth_of_the_deepest_atom_whose_bonding_differs_from_the_bulks_angstrom": 4.0, "k_mesh": [4, 2, 1], "largest_force_eV_per_angstrom": 0.099, "relaxation_settled": true, "thickest_mixed_layer_angstrom": 4.1, "contact_atoms": 93, "contact_atoms_over_3.6_angstrom_from_the_semiconductors": 35, "structure_from_the_learned_potential": {"lattice_angstrom": [[-7.693, 0.0, 0.0], [3.846, -13.324, 0.0], [-2.07, -0.953, 35.551]], "species": ["Nb", "Nb", "Nb", "Nb", "Nb", "Nb", "Pd", "Pd", "Pd", "Pd", "Pd", "Pd", "Si", "Pd", "Pd", "Pd", "Pd", "Pd", "Si", "Si", "Si", "Pd", "Si", "Si", "Si", "Si", "Pd", "Pd", "Pd", "Pd", "Pd", "Pd", "Pd", "Pd", "Si", "Si", "Si", "Si", "Si", "Si", "Si", "Si", "Si", "Si", "Si", "Si", "Si", "Si", "Si", "Si", "Si", "Si", "Si", "Si", "Si", "Si", "Si", "Si", "Si", "Si", "Si", "Si", "Si", "Si", "Si", "Si", "Si", "Si", "Si", "Si", "Si", "Si", "Si", "Si", "Si", "Si", "Si", "Si", "Si", "Si", "Si", "Si", "Si", "Si", "Si", "Si", "Si", "Si", "Si", "Si", "Si", "Si", "Si", "Si", "Si", "Si", "Si", "Si", "Si", "Si", "Si", "Si", "Si", "Si", "Si", "Si", "Si", "Si", "Si", "Si", "Si", "Si", "Si", "Si", "Si", "Si", "Si", "Si", "Si", "Si", "Si", "Si", "Si", "Si", "Si", "Si", "Si", "Si", "Si", "Si", "Pd", "Pd", "Pd", "Si", "Pd", "Pd", "Si", "Pd", "Si", "Pd", "Si", "Si", "Pd", "Si", "Si", "Si", "Pd", "Si", "Si", "Pd", "Pd", "Pd", "Pd", "Pd", "Si", "Pd", "Pd", "Pd", "Pd", "Pd", "Si", "Nb", "Nb", "Nb", "Nb", "Nb", "Nb", "Pd", "Pd", "Pd", "Pd", "Pd", "Pd", "Pd", "Pd", "Pd", "Pd", "Pd", "Pd", "Pd", "Pd", "Pd", "Pd", "Pd", "Pd", "Nb", "Nb", "Nb", "Nb", "Nb", "Nb", "Pd", "Pd", "Pd", "Pd", "Pd", "Pd", "Pd", "Pd", "Pd", "Pd", "Pd", "Pd", "Pd", "Pd", "Pd", "Pd", "Pd", "Pd"], "cartesian_positions_angstrom": [[-4.17, -8.302, -14.208], [-1.067, -10.47, -14.095], [2.143, -12.751, -14.032], [0.547, -6.041, -14.059], [-6.03, -1.667, -13.888], [-2.679, -3.809, -13.828], [-5.373, -4.107, -13.109], [-1.05, -1.756, -13.063], [-3.845, -10.869, -13.147], [-2.001, -6.167, -12.942], [0.644, -8.583, -12.844], [-0.73, -12.816, -12.893], [-7.126, 0.198, -12.365], [-2.529, -8.728, -12.143], [-0.146, -4.128, -12.007], [-3.81, -1.968, -11.992], [-4.951, -6.912, -12.036], [1.378, -11.316, -11.885], [-4.994, -9.344, -11.727], [-0.793, -10.312, -11.552], [0.282, -6.537, -11.467], [-3.493, -4.542, -11.198], [-5.774, -3.039, -10.942], [-1.783, -2.842, -10.791], [-2.928, -6.764, -10.604], [-3.434, 0.09, -10.698], [-1.037, -0.424, -10.65], [-5.866, -0.67, -10.471], [-2.719, -11.274, -10.54], [-0.855, -8.155, -10.05], [-6.026, -5.212, -9.923], [-1.17, -5.308, -9.815], [-3.937, -8.824, -9.726], [0.046, -10.904, -9.392], [-0.019, -0.059, -8.486], [-5.767, -3.263, -8.359], [-1.866, -3.274, -8.351], [-3.857, -6.657, -8.242], [2.016, -9.977, -8.301], [-2.032, -10.031, -8.328], [-3.867, -0.015, -8.303], [0.021, -6.668, -8.176], [-1.997, -12.262, -7.511], [0.012, -8.937, -7.52], [-3.819, -2.244, -7.51], [1.965, -12.223, -7.512], [0.022, -2.194, -7.472], [-1.945, -5.532, -7.447], [-5.754, -5.522, -7.459], [-3.834, -8.857, -7.348], [0.0, -2.221, -5.104], [1.923, -12.214, -5.104], [0.0, -8.883, -5.104], [-3.846, -2.221, -5.104], [-1.923, -12.214, -5.104], [-3.846, -8.883, -5.104], [-5.77, -5.552, -5.104], [-1.923, -5.552, -5.104], [-5.77, -1.11, -4.318], [-3.846, -11.104, -4.318], [1.923, -7.773, -4.318], [-1.923, -1.11, -4.318], [0.0, -11.104, -4.318], [-1.923, -7.773, -4.318], [-3.846, -4.442, -4.318], [0.0, -4.442, -4.318], [-5.77, -1.11, -1.963], [-3.846, -11.104, -1.963], [1.923, -7.773, -1.963], [-1.923, -1.11, -1.963], [0.0, -11.104, -1.963], [-1.923, -7.773, -1.963], [-3.846, -4.442, -1.963], [0.0, -4.442, -1.963], [-3.846, 0.0, -1.178], [-1.923, -9.993, -1.178], [-3.846, -6.662, -1.178], [0.0, 0.0, -1.178], [1.923, -9.993, -1.178], [0.0, -6.662, -1.178], [-1.923, -3.331, -1.178], [-5.77, -3.331, -1.178], [-3.846, 0.0, 1.178], [-1.923, -9.993, 1.178], [-3.846, -6.662, 1.178], [0.0, 0.0, 1.178], [1.923, -9.993, 1.178], [0.0, -6.662, 1.178], [-1.923, -3.331, 1.178], [-5.77, -3.331, 1.178], [1.923, -12.214, 1.963], [0.0, -8.883, 1.963], [-1.923, -5.552, 1.963], [-1.923, -12.214, 1.963], [-3.846, -8.883, 1.963], [-5.77, -5.552, 1.963], [0.0, -2.221, 1.963], [-3.846, -2.221, 1.963], [1.923, -12.214, 4.318], [0.0, -8.883, 4.318], [-1.923, -5.552, 4.318], [-1.923, -12.214, 4.318], [-3.846, -8.883, 4.318], [-5.77, -5.552, 4.318], [0.0, -2.221, 4.318], [-3.846, -2.221, 4.318], [-3.846, -11.104, 5.104], [1.923, -7.773, 5.104], [0.0, -4.442, 5.104], [0.0, -11.104, 5.104], [-1.923, -7.773, 5.104], [-3.846, -4.442, 5.104], [-5.77, -1.11, 5.104], [-1.923, -1.11, 5.104], [-0.037, -11.11, 7.429], [-1.914, -7.69, 7.492], [-5.694, -1.105, 7.432], [-1.883, -1.084, 7.452], [-3.934, -11.109, 7.487], [1.854, -7.733, 7.494], [-3.836, -4.445, 7.501], [0.011, -4.479, 7.491], [-1.972, -9.996, 8.143], [1.817, -9.969, 8.218], [-1.894, -3.299, 8.249], [0.035, -13.315, 8.307], [-5.77, -3.298, 8.254], [-0.015, -6.643, 8.47], [-3.902, -6.665, 8.321], [-3.752, -13.372, 8.29], [-3.069, -11.389, 9.907], [-2.679, -8.407, 9.922], [-3.72, -3.57, 10.096], [-3.192, -1.164, 10.393], [-1.17, -2.538, 10.42], [-0.011, -7.954, 10.534], [1.135, -10.251, 10.455], [-0.056, -5.151, 10.643], [-6.331, -3.209, 10.579], [-0.32, -12.275, 10.73], [-7.026, -0.53, 10.638], [-3.879, -6.217, 10.751], [2.417, -13.02, 11.329], [-1.258, -10.061, 11.098], [-4.58, -10.621, 11.761], [-2.133, -4.262, 11.871], [-5.156, -1.466, 11.81], [1.535, -6.562, 11.772], [-3.373, -8.535, 12.151], [-1.925, -6.613, 12.362], [-5.015, -4.419, 12.378], [1.51, -8.911, 12.606], [-2.634, -11.887, 12.548], [-0.063, -1.92, 12.806], [-3.38, -0.06, 12.907], [0.059, -4.846, 13.419], [-3.003, -2.563, 13.392], [-1.276, -9.292, 13.377], [-4.482, -6.943, 13.565], [2.023, -11.519, 13.691], [-6.223, -0.435, 14.026], [-3.974, -9.533, 14.441], [-5.778, -2.954, 14.467], [0.448, -7.253, 14.442], [-2.699, -5.027, 14.494], [-0.661, -11.652, 14.488], [-1.406, -0.6, 14.616], [-2.244, -7.499, 15.237], [-5.496, -5.31, 15.367], [0.965, -9.693, 15.311], [-4.147, -0.88, 15.34], [-3.452, -11.981, 15.312], [-0.95, -3.08, 15.292], [-1.776, -9.955, 16.204], [-4.971, -7.77, 16.189], [1.393, -12.186, 16.318], [-3.705, -3.321, 16.238], [-6.903, -1.135, 16.297], [-0.531, -5.529, 16.197], [-0.045, -7.999, 17.111], [-3.264, -5.797, 17.13], [-4.519, -10.255, 17.098], [-2.002, -1.374, 17.174], [-1.332, -12.462, 17.134], [-6.473, -3.594, 17.16], [-6.016, -6.032, 18.024], [-1.522, -3.822, 18.039], [-2.847, -8.247, 17.966], [-4.118, -12.722, 18.003], [0.334, -10.46, 17.998], [-4.772, -1.615, 18.075], [-1.094, -6.264, 18.871], [-4.328, -4.055, 18.95], [2.147, -8.485, 18.837], [0.745, -12.932, 18.944], [-2.406, -10.698, 18.871], [0.152, -1.867, 18.942], [-0.681, -8.737, 19.78], [-3.812, -6.514, 19.83], [2.499, -10.992, 19.745], [-2.622, -2.103, 19.811], [-2.024, -13.203, 19.835], [0.645, -4.347, 19.816], [1.226, -6.803, 20.719], [-2.08, -4.551, 20.735], [-3.421, -8.98, 20.726], [-0.897, -0.147, 20.668], [-0.34, -11.2, 20.744], [-5.421, -2.343, 20.799]]}, "structure_relaxed_in_r2scan": {"lattice_angstrom": [[-7.693, 0.0, 0.0], [3.846, -13.324, 0.0], [-2.074, -0.943, 35.521]], "species": ["Nb", "Nb", "Nb", "Nb", "Nb", "Nb", "Pd", "Pd", "Pd", "Pd", "Pd", "Pd", "Si", "Pd", "Pd", "Pd", "Pd", "Pd", "Si", "Si", "Si", "Pd", "Si", "Si", "Si", "Si", "Pd", "Pd", "Pd", "Pd", "Pd", "Pd", "Pd", "Pd", "Si", "Si", "Si", "Si", "Si", "Si", "Si", "Si", "Si", "Si", "Si", "Si", "Si", "Si", "Si", "Si", "Si", "Si", "Si", "Si", "Si", "Si", "Si", "Si", "Si", "Si", "Si", "Si", "Si", "Si", "Si", "Si", "Si", "Si", "Si", "Si", "Si", "Si", "Si", "Si", "Si", "Si", "Si", "Si", "Si", "Si", "Si", "Si", "Si", "Si", "Si", "Si", "Si", "Si", "Si", "Si", "Si", "Si", "Si", "Si", "Si", "Si", "Si", "Si", "Si", "Si", "Si", "Si", "Si", "Si", "Si", "Si", "Si", "Si", "Si", "Si", "Si", "Si", "Si", "Si", "Si", "Si", "Si", "Si", "Si", "Si", "Si", "Si", "Si", "Si", "Si", "Si", "Si", "Si", "Si", "Si", "Pd", "Pd", "Pd", "Si", "Pd", "Pd", "Si", "Pd", "Si", "Pd", "Si", "Si", "Pd", "Si", "Si", "Si", "Pd", "Si", "Si", "Pd", "Pd", "Pd", "Pd", "Pd", "Si", "Pd", "Pd", "Pd", "Pd", "Pd", "Si", "Nb", "Nb", "Nb", "Nb", "Nb", "Nb", "Pd", "Pd", "Pd", "Pd", "Pd", "Pd", "Pd", "Pd", "Pd", "Pd", "Pd", "Pd", "Pd", "Pd", "Pd", "Pd", "Pd", "Pd", "Nb", "Nb", "Nb", "Nb", "Nb", "Nb", "Pd", "Pd", "Pd", "Pd", "Pd", "Pd", "Pd", "Pd", "Pd", "Pd", "Pd", "Pd", "Pd", "Pd", "Pd", "Pd", "Pd", "Pd"], "cartesian_positions_angstrom": [[-4.124, -8.31, -14.196], [-1.026, -10.469, -14.072], [2.117, -12.777, -13.983], [0.598, -6.039, -14.046], [-6.009, -1.696, -13.856], [-2.687, -3.854, -13.85], [-5.338, -4.147, -13.032], [-1.03, -1.784, -13.065], [-3.863, -10.866, -13.117], [-1.994, -6.195, -12.91], [0.616, -8.605, -12.758], [-0.683, -12.84, -12.906], [-7.164, 0.195, -12.413], [-2.504, -8.756, -12.065], [-0.106, -4.1, -11.944], [-3.797, -1.977, -11.975], [-4.918, -6.937, -12.001], [1.361, -11.293, -11.846], [-4.984, -9.355, -11.703], [-0.855, -10.421, -11.528], [0.303, -6.488, -11.494], [-3.428, -4.537, -11.14], [-5.713, -3.053, -10.881], [-1.756, -2.769, -10.789], [-2.834, -6.782, -10.618], [-3.456, 0.076, -10.686], [-1.068, -0.387, -10.676], [-5.921, -0.643, -10.562], [-2.819, -11.217, -10.498], [-0.697, -8.182, -10.085], [-5.94, -5.289, -9.902], [-1.099, -5.33, -9.796], [-3.999, -8.71, -9.711], [-0.028, -10.964, -9.39], [-0.01, -0.088, -8.501], [-5.773, -3.273, -8.359], [-1.865, -3.275, -8.36], [-3.91, -6.641, -8.236], [1.967, -10.003, -8.304], [-2.067, -10.06, -8.3], [-3.859, -0.004, -8.273], [-0.035, -6.688, -8.103], [-2.014, -12.288, -7.499], [-0.029, -8.951, -7.53], [-3.822, -2.239, -7.513], [1.996, -12.251, -7.508], [0.016, -2.2, -7.467], [-2.0, -5.526, -7.452], [-5.801, -5.515, -7.447], [-3.881, -8.879, -7.361], [0.0, -2.221, -5.104], [1.923, -12.214, -5.104], [0.0, -8.883, -5.104], [-3.846, -2.221, -5.104], [-1.923, -12.214, -5.104], [-3.846, -8.883, -5.104], [-5.77, -5.552, -5.104], [-1.923, -5.552, -5.104], [-5.77, -1.11, -4.318], [-3.846, -11.104, -4.318], [1.923, -7.773, -4.318], [-1.923, -1.11, -4.318], [0.0, -11.104, -4.318], [-1.923, -7.773, -4.318], [-3.846, -4.442, -4.318], [0.0, -4.442, -4.318], [-5.77, -1.11, -1.963], [-3.846, -11.104, -1.963], [1.923, -7.773, -1.963], [-1.923, -1.11, -1.963], [0.0, -11.104, -1.963], [-1.923, -7.773, -1.963], [-3.846, -4.442, -1.963], [0.0, -4.442, -1.963], [-3.846, 0.0, -1.178], [-1.923, -9.993, -1.178], [-3.846, -6.662, -1.178], [0.0, 0.0, -1.178], [1.923, -9.993, -1.178], [0.0, -6.662, -1.178], [-1.923, -3.331, -1.178], [-5.77, -3.331, -1.178], [-3.846, 0.0, 1.178], [-1.923, -9.993, 1.178], [-3.846, -6.662, 1.178], [0.0, 0.0, 1.178], [1.923, -9.993, 1.178], [0.0, -6.662, 1.178], [-1.923, -3.331, 1.178], [-5.77, -3.331, 1.178], [1.923, -12.214, 1.963], [0.0, -8.883, 1.963], [-1.923, -5.552, 1.963], [-1.923, -12.214, 1.963], [-3.846, -8.883, 1.963], [-5.77, -5.552, 1.963], [0.0, -2.221, 1.963], [-3.846, -2.221, 1.963], [1.923, -12.214, 4.318], [0.0, -8.883, 4.318], [-1.923, -5.552, 4.318], [-1.923, -12.214, 4.318], [-3.846, -8.883, 4.318], [-5.77, -5.552, 4.318], [0.0, -2.221, 4.318], [-3.846, -2.221, 4.318], [-3.846, -11.104, 5.104], [1.923, -7.773, 5.104], [0.0, -4.442, 5.104], [0.0, -11.104, 5.104], [-1.923, -7.773, 5.104], [-3.846, -4.442, 5.104], [-5.77, -1.11, 5.104], [-1.923, -1.11, 5.104], [-0.029, -11.107, 7.44], [-1.872, -7.68, 7.491], [-5.676, -1.105, 7.434], [-1.885, -1.079, 7.459], [-3.914, -11.09, 7.483], [1.86, -7.718, 7.489], [-3.803, -4.434, 7.494], [0.026, -4.467, 7.477], [-1.96, -9.973, 8.157], [1.835, -9.953, 8.203], [-1.869, -3.294, 8.254], [0.044, -13.304, 8.331], [-5.758, -3.303, 8.243], [0.001, -6.613, 8.467], [-3.885, -6.655, 8.296], [-3.742, -13.357, 8.249], [-3.055, -11.403, 9.933], [-2.691, -8.37, 9.924], [-3.717, -3.572, 10.102], [-3.204, -1.174, 10.448], [-1.159, -2.524, 10.442], [-0.002, -7.931, 10.548], [1.111, -10.192, 10.428], [-0.089, -5.154, 10.67], [-6.326, -3.222, 10.569], [-0.316, -12.277, 10.699], [-7.05, -0.56, 10.581], [-3.896, -6.216, 10.733], [2.428, -13.048, 11.352], [-1.248, -10.065, 11.09], [-4.651, -10.615, 11.715], [-2.156, -4.314, 11.835], [-5.203, -1.424, 11.844], [1.566, -6.569, 11.77], [-3.369, -8.576, 12.14], [-1.936, -6.643, 12.377], [-5.039, -4.42, 12.402], [1.471, -8.909, 12.641], [-2.722, -11.866, 12.606], [-0.065, -1.931, 12.82], [-3.371, -0.064, 12.907], [0.017, -4.843, 13.426], [-2.954, -2.583, 13.346], [-1.307, -9.294, 13.367], [-4.452, -6.962, 13.57], [2.016, -11.523, 13.695], [-6.225, -0.428, 14.04], [-3.959, -9.554, 14.46], [-5.804, -2.975, 14.475], [0.439, -7.243, 14.425], [-2.699, -5.014, 14.5], [-0.679, -11.644, 14.477], [-1.38, -0.613, 14.602], [-2.23, -7.5, 15.251], [-5.488, -5.322, 15.366], [0.969, -9.7, 15.321], [-4.134, -0.874, 15.3], [-3.471, -12.01, 15.349], [-0.923, -3.073, 15.313], [-1.778, -9.953, 16.214], [-4.946, -7.776, 16.191], [1.397, -12.195, 16.331], [-3.704, -3.311, 16.248], [-6.854, -1.139, 16.314], [-0.514, -5.528, 16.201], [-0.035, -7.998, 17.092], [-3.254, -5.794, 17.121], [-4.523, -10.26, 17.098], [-2.0, -1.376, 17.17], [-1.315, -12.457, 17.128], [-6.457, -3.602, 17.164], [-6.006, -6.037, 18.037], [-1.52, -3.825, 18.02], [-2.827, -8.242, 17.972], [-4.116, -12.726, 18.022], [0.346, -10.465, 17.998], [-4.742, -1.61, 18.093], [-1.087, -6.262, 18.856], [-4.311, -4.053, 18.949], [2.151, -8.491, 18.83], [0.739, -12.94, 18.96], [-2.408, -10.704, 18.858], [0.155, -1.879, 18.948], [-0.684, -8.739, 19.754], [-3.813, -6.524, 19.818], [2.516, -11.004, 19.734], [-2.595, -2.113, 19.814], [-2.013, -13.211, 19.826], [0.652, -4.363, 19.822], [1.233, -6.809, 20.708], [-2.09, -4.568, 20.726], [-3.401, -8.981, 20.721], [-0.877, -0.145, 20.683], [-0.339, -11.181, 20.748], [-5.408, -2.353, 20.785]]}}, {"contact_face": "(110)", "contact_strains_percent": [-3.4, -4.2], "area_angstrom2": 102.5, "formula": "Nb20Pd69Si114", "electron_barrier_eV": 0.58, "hole_barrier_eV": 0.54, "interface_energy_J_per_m2": -0.17, "rough_electron_barriers_at_the_semiconductors_upper_and_lower_faces_from_the_field_in_its_middle_eV": [0.64, 0.53], "depth_of_the_deepest_atom_whose_bonding_differs_from_the_bulks_angstrom": 3.9, "k_mesh": [4, 2, 1], "largest_force_eV_per_angstrom": 0.077, "relaxation_settled": true, "thickest_mixed_layer_angstrom": 4.4, "contact_atoms": 89, "contact_atoms_over_3.6_angstrom_from_the_semiconductors": 30, "structure_from_the_learned_potential": {"lattice_angstrom": [[-7.693, 0.0, 0.0], [3.846, -13.324, 0.0], [-0.081, 2.415, 34.477]], "species": ["Pd", "Pd", "Pd", "Pd", "Pd", "Pd", "Pd", "Pd", "Pd", "Pd", "Nb", "Nb", "Pd", "Nb", "Nb", "Pd", "Nb", "Pd", "Pd", "Si", "Si", "Pd", "Si", "Pd", "Pd", "Pd", "Pd", "Si", "Si", "Si", "Si", "Si", "Pd", "Pd", "Pd", "Pd", "Pd", "Pd", "Pd", "Si", "Si", "Si", "Si", "Si", "Si", "Si", "Si", "Si", "Si", "Si", "Si", "Si", "Si", "Si", "Si", "Si", "Si", "Si", "Si", "Si", "Si", "Si", "Si", "Si", "Si", "Si", "Si", "Si", "Si", "Si", "Si", "Si", "Si", "Si", "Si", "Si", "Si", "Si", "Si", "Si", "Si", "Si", "Si", "Si", "Si", "Si", "Si", "Si", "Si", "Si", "Si", "Si", "Si", "Si", "Si", "Si", "Si", "Si", "Si", "Si", "Si", "Si", "Si", "Si", "Si", "Si", "Si", "Si", "Si", "Si", "Si", "Si", "Si", "Si", "Si", "Si", "Si", "Si", "Si", "Si", "Si", "Si", "Si", "Si", "Si", "Si", "Si", "Si", "Si", "Si", "Si", "Si", "Si", "Si", "Si", "Pd", "Pd", "Pd", "Pd", "Si", "Si", "Si", "Pd", "Pd", "Pd", "Pd", "Si", "Pd", "Pd", "Pd", "Pd", "Si", "Pd", "Si", "Si", "Nb", "Nb", "Si", "Nb", "Nb", "Si", "Nb", "Si", "Pd", "Pd", "Pd", "Pd", "Pd", "Pd", "Pd", "Pd", "Pd", "Pd", "Nb", "Nb", "Nb", "Nb", "Nb", "Pd", "Pd", "Pd", "Pd", "Pd", "Pd", "Pd", "Pd", "Pd", "Pd", "Pd", "Pd", "Pd", "Pd", "Pd", "Nb", "Nb", "Nb", "Nb", "Nb", "Pd", "Pd", "Pd", "Pd", "Pd"], "cartesian_positions_angstrom": [[1.968, -8.813, -14.585], [-1.971, -11.463, -14.492], [-5.736, -0.858, -14.435], [-1.889, -3.57, -14.355], [-5.652, -3.567, -14.347], [1.869, -11.556, -14.386], [-1.753, -8.86, -14.405], [-1.799, -6.22, -14.373], [-1.855, -0.85, -14.334], [-5.712, -6.224, -14.353], [-3.71, -7.596, -13.203], [-3.781, -1.976, -13.028], [0.088, -2.32, -12.971], [-3.748, -12.882, -12.976], [0.387, -9.854, -12.863], [-4.16, -10.159, -12.799], [0.099, -5.216, -12.763], [-0.38, -12.634, -12.719], [-3.776, -4.91, -12.63], [-1.918, -10.534, -12.178], [-1.829, -3.531, -11.919], [-1.22, -7.617, -11.959], [-5.69, -3.474, -11.873], [1.584, -7.634, -11.831], [1.858, -11.892, -11.43], [-5.909, -1.11, -11.222], [-1.582, -1.264, -11.123], [-3.745, -7.014, -10.75], [2.348, -9.682, -10.693], [-3.687, -0.32, -10.588], [-3.797, -12.869, -10.404], [0.09, -6.338, -10.372], [-2.935, -9.29, -10.399], [-2.139, -5.238, -10.267], [-3.782, -2.845, -10.248], [0.116, -3.481, -10.226], [-5.371, -5.262, -10.233], [-1.542, -11.808, -10.179], [0.026, -9.379, -10.029], [-1.935, -3.343, -8.452], [-5.74, -3.345, -8.432], [-3.843, -6.624, -8.319], [-1.909, -9.991, -8.309], [1.922, -9.947, -8.296], [-0.015, -13.27, -8.235], [3.797, -13.284, -8.133], [0.0, -6.629, -8.078], [-0.006, -2.245, -7.581], [-3.846, -2.204, -7.545], [-3.839, -8.851, -7.506], [-5.741, -5.494, -7.449], [-1.951, -5.496, -7.455], [-0.012, -8.87, -7.445], [-1.949, -12.186, -7.434], [1.884, -12.149, -7.439], [0.0, -2.221, -5.104], [1.923, -12.214, -5.104], [0.0, -8.883, -5.104], [-3.846, -2.221, -5.104], [-1.923, -12.214, -5.104], [-3.846, -8.883, -5.104], [-5.77, -5.552, -5.104], [-1.923, -5.552, -5.104], [-5.77, -1.11, -4.318], [-3.846, -11.104, -4.318], [1.923, -7.773, -4.318], [-1.923, -1.11, -4.318], [0.0, -11.104, -4.318], [-1.923, -7.773, -4.318], [-3.846, -4.442, -4.318], [0.0, -4.442, -4.318], [-5.77, -1.11, -1.963], [-3.846, -11.104, -1.963], [1.923, -7.773, -1.963], [-1.923, -1.11, -1.963], [0.0, -11.104, -1.963], [-1.923, -7.773, -1.963], [-3.846, -4.442, -1.963], [0.0, -4.442, -1.963], [-3.846, 0.0, -1.178], [-1.923, -9.993, -1.178], [-3.846, -6.662, -1.178], [0.0, 0.0, -1.178], [1.923, -9.993, -1.178], [0.0, -6.662, -1.178], [-1.923, -3.331, -1.178], [-5.77, -3.331, -1.178], [-3.846, 0.0, 1.178], [-1.923, -9.993, 1.178], [-3.846, -6.662, 1.178], [0.0, 0.0, 1.178], [1.923, -9.993, 1.178], [0.0, -6.662, 1.178], [-1.923, -3.331, 1.178], [-5.77, -3.331, 1.178], [1.923, -12.214, 1.963], [0.0, -8.883, 1.963], [-1.923, -5.552, 1.963], [-1.923, -12.214, 1.963], [-3.846, -8.883, 1.963], [-5.77, -5.552, 1.963], [0.0, -2.221, 1.963], [-3.846, -2.221, 1.963], [1.923, -12.214, 4.318], [0.0, -8.883, 4.318], [-1.923, -5.552, 4.318], [-1.923, -12.214, 4.318], [-3.846, -8.883, 4.318], [-5.77, -5.552, 4.318], [0.0, -2.221, 4.318], [-3.846, -2.221, 4.318], [-3.846, -11.104, 5.104], [1.923, -7.773, 5.104], [0.0, -4.442, 5.104], [0.0, -11.104, 5.104], [-1.923, -7.773, 5.104], [-3.846, -4.442, 5.104], [-5.77, -1.11, 5.104], [-1.923, -1.11, 5.104], [-1.98, -7.923, 7.378], [-1.969, -1.038, 7.43], [1.849, -7.806, 7.469], [-3.918, -4.447, 7.463], [-0.106, -4.45, 7.488], [-0.023, -11.056, 7.499], [-3.85, -11.108, 7.505], [-5.726, -1.048, 7.512], [-2.022, -3.25, 8.179], [-0.014, -0.03, 8.218], [-3.795, -6.73, 8.209], [-0.243, -6.721, 8.308], [1.958, -9.979, 8.37], [-1.951, -10.03, 8.396], [0.072, -13.233, 8.453], [-5.833, -3.175, 8.546], [-5.892, -5.585, 8.625], [-0.29, -3.899, 10.079], [0.513, -11.098, 10.076], [-4.831, -1.308, 10.098], [-2.854, -2.89, 10.333], [-3.259, -7.152, 10.453], [-7.343, -0.375, 10.51], [-0.776, -6.745, 10.605], [-2.033, -9.362, 10.677], [-4.989, -9.426, 10.76], [-5.003, -4.022, 10.722], [0.406, -8.749, 10.842], [-2.295, -0.485, 11.062], [-1.694, -12.186, 11.361], [-5.754, -6.72, 11.307], [-2.44, -4.898, 11.691], [2.171, -11.539, 11.81], [-6.646, -2.256, 11.974], [-1.264, -2.48, 12.213], [-3.287, -10.531, 12.455], [0.138, -4.939, 12.671], [-3.918, -2.428, 12.788], [-0.105, -13.127, 12.928], [-3.758, -7.888, 12.871], [-0.071, -10.31, 12.887], [-4.436, -5.152, 12.845], [-3.882, -13.159, 12.952], [-0.009, -7.657, 12.984], [-1.884, -6.424, 14.123], [1.815, -11.785, 14.261], [1.934, -9.148, 14.272], [-1.896, -3.764, 14.237], [-1.958, -11.766, 14.291], [-5.845, -6.5, 14.245], [-1.969, -1.127, 14.302], [-5.761, -1.1, 14.361], [-5.818, -3.74, 14.323], [-1.924, -9.106, 14.34], [-0.03, -13.12, 15.818], [-3.9, -10.458, 15.727], [-3.853, -5.114, 15.689], [-0.034, -2.44, 15.807], [-0.036, -7.807, 15.792], [-3.908, -13.106, 15.76], [-0.028, -10.465, 15.786], [-0.033, -5.11, 15.69], [-3.844, -2.464, 15.76], [-3.858, -7.759, 15.701], [-1.971, -11.791, 17.195], [1.903, -9.113, 17.176], [-5.776, -3.783, 17.186], [-1.957, -1.124, 17.231], [-1.945, -6.452, 17.149], [-5.787, -1.125, 17.223], [1.887, -11.778, 17.219], [-5.785, -6.438, 17.109], [-1.939, -3.78, 17.167], [-1.98, -9.121, 17.174], [-3.863, -2.474, 18.689], [-3.884, -13.124, 18.677], [-3.914, -7.78, 18.579], [-0.032, -5.097, 18.553], [-0.058, -10.445, 18.654], [-0.003, -2.446, 18.665], [-0.015, -13.12, 18.668], [-0.03, -7.792, 18.579], [-3.821, -5.115, 18.558], [-3.906, -10.444, 18.618]]}, "structure_relaxed_in_r2scan": {"lattice_angstrom": [[-7.693, 0.0, 0.0], [3.846, -13.324, 0.0], [-0.111, 2.329, 34.474]], "species": ["Pd", "Pd", "Pd", "Pd", "Pd", "Pd", "Pd", "Pd", "Pd", "Pd", "Nb", "Nb", "Pd", "Nb", "Nb", "Pd", "Nb", "Pd", "Pd", "Si", "Si", "Pd", "Si", "Pd", "Pd", "Pd", "Pd", "Si", "Si", "Si", "Si", "Si", "Pd", "Pd", "Pd", "Pd", "Pd", "Pd", "Pd", "Si", "Si", "Si", "Si", "Si", "Si", "Si", "Si", "Si", "Si", "Si", "Si", "Si", "Si", "Si", "Si", "Si", "Si", "Si", "Si", "Si", "Si", "Si", "Si", "Si", "Si", "Si", "Si", "Si", "Si", "Si", "Si", "Si", "Si", "Si", "Si", "Si", "Si", "Si", "Si", "Si", "Si", "Si", "Si", "Si", "Si", "Si", "Si", "Si", "Si", "Si", "Si", "Si", "Si", "Si", "Si", "Si", "Si", "Si", "Si", "Si", "Si", "Si", "Si", "Si", "Si", "Si", "Si", "Si", "Si", "Si", "Si", "Si", "Si", "Si", "Si", "Si", "Si", "Si", "Si", "Si", "Si", "Si", "Si", "Si", "Si", "Si", "Si", "Si", "Si", "Si", "Si", "Si", "Si", "Si", "Si", "Pd", "Pd", "Pd", "Pd", "Si", "Si", "Si", "Pd", "Pd", "Pd", "Pd", "Si", "Pd", "Pd", "Pd", "Pd", "Si", "Pd", "Si", "Si", "Nb", "Nb", "Si", "Nb", "Nb", "Si", "Nb", "Si", "Pd", "Pd", "Pd", "Pd", "Pd", "Pd", "Pd", "Pd", "Pd", "Pd", "Nb", "Nb", "Nb", "Nb", "Nb", "Pd", "Pd", "Pd", "Pd", "Pd", "Pd", "Pd", "Pd", "Pd", "Pd", "Pd", "Pd", "Pd", "Pd", "Pd", "Nb", "Nb", "Nb", "Nb", "Nb", "Pd", "Pd", "Pd", "Pd", "Pd"], "cartesian_positions_angstrom": [[1.961, -8.714, -14.572], [-2.0, -11.348, -14.458], [-5.734, -0.761, -14.462], [-1.888, -3.474, -14.388], [-5.643, -3.477, -14.366], [1.93, -11.485, -14.449], [-1.809, -8.752, -14.391], [-1.799, -6.126, -14.346], [-1.826, -0.764, -14.324], [-5.7, -6.128, -14.335], [-3.73, -7.452, -13.139], [-3.778, -1.853, -12.999], [0.096, -2.228, -12.98], [-3.691, -12.796, -12.954], [0.424, -9.922, -12.922], [-4.232, -10.078, -12.759], [0.125, -5.177, -12.752], [-0.478, -12.547, -12.686], [-3.766, -4.79, -12.647], [-1.953, -10.135, -12.179], [-1.811, -3.444, -11.973], [-1.282, -7.579, -11.888], [-5.695, -3.363, -11.908], [1.592, -7.726, -11.785], [1.832, -11.957, -11.521], [-5.912, -1.063, -11.134], [-1.621, -1.256, -11.092], [-3.702, -6.824, -10.654], [2.131, -9.816, -10.641], [-3.715, -0.254, -10.574], [-3.877, -12.914, -10.381], [0.137, -6.35, -10.399], [-3.171, -9.176, -10.322], [-2.002, -5.163, -10.366], [-3.784, -2.847, -10.194], [0.146, -3.338, -10.185], [-5.432, -5.196, -10.35], [-1.785, -11.685, -10.366], [-0.203, -9.434, -10.106], [-1.932, -3.408, -8.454], [-5.73, -3.409, -8.434], [-3.846, -6.705, -8.253], [-1.924, -10.067, -8.339], [1.944, -9.982, -8.275], [-0.015, -13.317, -8.23], [3.804, -13.331, -8.11], [0.008, -6.673, -8.104], [-0.006, -2.294, -7.594], [-3.841, -2.245, -7.554], [-3.82, -8.92, -7.465], [-5.743, -5.539, -7.435], [-1.947, -5.543, -7.451], [-0.023, -8.921, -7.48], [-1.938, -12.226, -7.43], [1.884, -12.183, -7.439], [0.0, -2.221, -5.104], [1.923, -12.214, -5.104], [0.0, -8.883, -5.104], [-3.846, -2.221, -5.104], [-1.923, -12.214, -5.104], [-3.846, -8.883, -5.104], [-5.77, -5.552, -5.104], [-1.923, -5.552, -5.104], [-5.77, -1.11, -4.318], [-3.846, -11.104, -4.318], [1.923, -7.773, -4.318], [-1.923, -1.11, -4.318], [0.0, -11.104, -4.318], [-1.923, -7.773, -4.318], [-3.846, -4.442, -4.318], [0.0, -4.442, -4.318], [-5.77, -1.11, -1.963], [-3.846, -11.104, -1.963], [1.923, -7.773, -1.963], [-1.923, -1.11, -1.963], [0.0, -11.104, -1.963], [-1.923, -7.773, -1.963], [-3.846, -4.442, -1.963], [0.0, -4.442, -1.963], [-3.846, 0.0, -1.178], [-1.923, -9.993, -1.178], [-3.846, -6.662, -1.178], [0.0, 0.0, -1.178], [1.923, -9.993, -1.178], [0.0, -6.662, -1.178], [-1.923, -3.331, -1.178], [-5.77, -3.331, -1.178], [-3.846, 0.0, 1.178], [-1.923, -9.993, 1.178], [-3.846, -6.662, 1.178], [0.0, 0.0, 1.178], [1.923, -9.993, 1.178], [0.0, -6.662, 1.178], [-1.923, -3.331, 1.178], [-5.77, -3.331, 1.178], [1.923, -12.214, 1.963], [0.0, -8.883, 1.963], [-1.923, -5.552, 1.963], [-1.923, -12.214, 1.963], [-3.846, -8.883, 1.963], [-5.77, -5.552, 1.963], [0.0, -2.221, 1.963], [-3.846, -2.221, 1.963], [1.923, -12.214, 4.318], [0.0, -8.883, 4.318], [-1.923, -5.552, 4.318], [-1.923, -12.214, 4.318], [-3.846, -8.883, 4.318], [-5.77, -5.552, 4.318], [0.0, -2.221, 4.318], [-3.846, -2.221, 4.318], [-3.846, -11.104, 5.104], [1.923, -7.773, 5.104], [0.0, -4.442, 5.104], [0.0, -11.104, 5.104], [-1.923, -7.773, 5.104], [-3.846, -4.442, 5.104], [-5.77, -1.11, 5.104], [-1.923, -1.11, 5.104], [-2.0, -7.932, 7.365], [-1.971, -1.061, 7.431], [1.862, -7.81, 7.465], [-3.905, -4.451, 7.481], [-0.102, -4.469, 7.494], [-0.013, -11.063, 7.514], [-3.853, -11.117, 7.494], [-5.722, -1.075, 7.51], [-2.005, -3.266, 8.183], [-0.014, -0.042, 8.18], [-3.781, -6.727, 8.2], [-0.234, -6.761, 8.25], [1.97, -9.971, 8.336], [-1.955, -10.042, 8.348], [0.08, -13.238, 8.43], [-5.828, -3.223, 8.491], [-5.909, -5.629, 8.699], [-0.272, -3.87, 10.05], [0.593, -11.069, 10.091], [-4.782, -1.354, 10.044], [-2.839, -2.9, 10.34], [-3.205, -7.163, 10.427], [-7.332, -0.312, 10.464], [-0.705, -6.718, 10.575], [-1.957, -9.349, 10.651], [-4.902, -9.392, 10.749], [-5.017, -4.029, 10.736], [0.472, -8.706, 10.796], [-2.335, -0.387, 11.17], [-1.602, -12.277, 11.323], [-5.693, -6.689, 11.333], [-2.47, -4.959, 11.604], [2.256, -11.464, 11.833], [-6.683, -2.175, 11.886], [-1.28, -2.484, 12.206], [-3.122, -10.598, 12.332], [0.124, -4.89, 12.653], [-3.959, -2.408, 12.724], [-0.113, -13.089, 13.091], [-3.802, -7.922, 12.848], [-0.072, -10.281, 12.847], [-4.344, -5.136, 12.936], [-3.878, -13.164, 12.939], [0.021, -7.605, 13.0], [-1.928, -6.442, 14.035], [1.816, -11.749, 14.254], [1.893, -9.119, 14.275], [-1.944, -3.764, 14.188], [-2.007, -11.733, 14.266], [-5.84, -6.475, 14.224], [-1.971, -1.126, 14.226], [-5.802, -1.093, 14.326], [-5.847, -3.717, 14.274], [-1.971, -9.106, 14.296], [-0.051, -13.108, 15.868], [-3.93, -10.432, 15.747], [-3.866, -5.092, 15.748], [-0.078, -2.442, 15.787], [-0.08, -7.779, 15.791], [-3.937, -13.094, 15.736], [-0.056, -10.46, 15.75], [-0.079, -5.116, 15.645], [-3.862, -2.448, 15.721], [-3.879, -7.734, 15.691], [-1.995, -11.783, 17.177], [1.868, -9.093, 17.158], [-5.82, -3.775, 17.154], [-1.97, -1.11, 17.227], [-1.965, -6.44, 17.159], [-5.824, -1.118, 17.206], [1.855, -11.762, 17.222], [-5.829, -6.424, 17.111], [-1.951, -3.77, 17.159], [-1.994, -9.106, 17.166], [-3.892, -2.462, 18.639], [-3.906, -13.118, 18.653], [-3.944, -7.765, 18.54], [-0.065, -5.081, 18.556], [-0.086, -10.415, 18.65], [-0.028, -2.448, 18.663], [-0.042, -13.111, 18.66], [-0.071, -7.779, 18.596], [-3.858, -5.088, 18.567], [-3.914, -10.435, 18.58]]}}, {"contact_face": "(103)", "contact_strains_percent": [-1.4, -6.1], "area_angstrom2": 102.5, "formula": "Nb20Pd75Si128", "electron_barrier_eV": 0.53, "hole_barrier_eV": 0.59, "interface_energy_J_per_m2": -0.14, "depth_of_the_deepest_atom_whose_bonding_differs_from_the_bulks_angstrom": 3.9, "k_mesh": [4, 2, 1], "largest_force_eV_per_angstrom": 0.072, "relaxation_settled": true, "thickest_mixed_layer_angstrom": 2.2, "contact_atoms": 95, "contact_atoms_over_3.6_angstrom_from_the_semiconductors": 45, "structure_from_the_learned_potential": {"lattice_angstrom": [[7.693, 0.0, 0.0], [0.0, 13.324, 0.0], [1.661, -0.563, 38.022]], "species": ["Pd", "Pd", "Pd", "Pd", "Pd", "Pd", "Pd", "Pd", "Nb", "Nb", "Nb", "Nb", "Pd", "Pd", "Pd", "Pd", "Si", "Si", "Pd", "Si", "Si", "Si", "Pd", "Pd", "Pd", "Pd", "Si", "Si", "Pd", "Pd", "Pd", "Pd", "Si", "Pd", "Si", "Si", "Si", "Si", "Si", "Si", "Si", "Si", "Si", "Si", "Si", "Si", "Si", "Si", "Si", "Si", "Si", "Si", "Si", "Si", "Si", "Si", "Si", "Si", "Si", "Si", "Si", "Si", "Si", "Si", "Si", "Si", "Si", "Si", "Si", "Si", "Si", "Si", "Si", "Si", "Si", "Si", "Si", "Si", "Si", "Si", "Si", "Si", "Si", "Si", "Si", "Si", "Si", "Si", "Si", "Si", "Si", "Si", "Si", "Si", "Si", "Si", "Si", "Si", "Si", "Si", "Si", "Si", "Si", "Si", "Si", "Si", "Si", "Si", "Si", "Si", "Si", "Si", "Si", "Si", "Si", "Si", "Si", "Si", "Si", "Si", "Si", "Si", "Si", "Si", "Si", "Si", "Si", "Si", "Si", "Si", "Si", "Si", "Si", "Si", "Si", "Si", "Si", "Si", "Si", "Si", "Si", "Si", "Si", "Si", "Si", "Si", "Pd", "Pd", "Pd", "Pd", "Si", "Pd", "Pd", "Pd", "Si", "Si", "Si", "Si", "Si", "Pd", "Pd", "Si", "Si", "Pd", "Pd", "Pd", "Pd", "Nb", "Nb", "Nb", "Nb", "Pd", "Pd", "Pd", "Pd", "Pd", "Pd", "Pd", "Pd", "Pd", "Pd", "Pd", "Pd", "Nb", "Nb", "Nb", "Nb", "Pd", "Pd", "Pd", "Pd", "Pd", "Pd", "Pd", "Pd", "Pd", "Pd", "Pd", "Pd", "Nb", "Nb", "Nb", "Nb", "Pd", "Pd", "Pd", "Pd", "Pd", "Pd", "Pd", "Pd", "Pd", "Pd", "Pd", "Pd", "Nb", "Nb", "Nb", "Nb", "Pd", "Pd", "Pd", "Pd"], "cartesian_positions_angstrom": [[7.684, 8.245, -17.137], [3.885, 8.247, -17.14], [5.807, 1.577, -17.173], [1.919, 1.556, -17.132], [-0.016, 10.845, -16.688], [3.899, 10.841, -16.676], [5.794, 4.18, -16.59], [1.929, 4.17, -16.583], [3.883, 13.302, -16.123], [7.694, 13.311, -16.114], [1.945, 6.774, -16.09], [5.782, 6.769, -16.05], [1.934, 9.429, -15.56], [3.877, 2.581, -15.475], [5.794, 9.426, -15.373], [7.694, 2.672, -15.324], [0.029, 5.335, -15.02], [5.811, 1.244, -14.664], [3.854, 5.329, -14.65], [1.919, 1.319, -14.619], [0.019, 10.567, -14.273], [3.856, 10.543, -14.253], [1.959, 12.163, -14.182], [5.776, 12.023, -14.074], [0.03, 7.993, -13.928], [3.837, 8.057, -13.901], [1.956, 6.512, -13.489], [5.751, 6.618, -13.459], [1.477, 4.036, -13.342], [6.221, 4.119, -13.365], [3.891, 0.706, -13.281], [7.692, 0.658, -13.258], [3.858, 3.318, -13.27], [1.888, 9.825, -12.82], [5.791, 12.139, -11.67], [1.922, 12.117, -11.627], [0.012, 2.39, -11.62], [7.691, 8.768, -11.508], [3.857, 8.788, -11.492], [1.911, 5.584, -11.288], [5.799, 5.596, -11.292], [3.864, 2.216, -11.2], [0.004, 13.268, -10.81], [5.783, 9.945, -10.751], [3.864, 13.179, -10.751], [5.826, 3.331, -10.579], [1.895, 3.321, -10.579], [3.851, 6.657, -10.514], [1.937, 9.918, -10.488], [0.014, 6.672, -10.468], [0.009, 13.343, -8.376], [5.776, 9.99, -8.35], [3.85, 13.313, -8.333], [5.799, 3.334, -8.216], [1.909, 3.334, -8.214], [3.857, 6.658, -8.183], [1.924, 10.002, -8.178], [0.001, 6.675, -8.153], [5.779, 1.092, -7.5], [1.926, 1.093, -7.497], [7.668, 11.132, -7.498], [3.88, 11.112, -7.482], [3.854, 4.426, -7.45], [5.769, 7.804, -7.445], [0.007, 4.446, -7.425], [1.934, 7.773, -7.428], [5.77, 7.773, -5.104], [1.923, 7.773, -5.104], [0.0, 11.104, -5.104], [5.77, 1.11, -5.104], [3.846, 11.104, -5.104], [1.923, 1.11, -5.104], [0.0, 4.442, -5.104], [3.846, 4.442, -5.104], [0.0, 8.883, -4.318], [3.846, 8.883, -4.318], [1.923, 12.214, -4.318], [0.0, 2.221, -4.318], [5.77, 12.214, -4.318], [3.846, 2.221, -4.318], [1.923, 5.552, -4.318], [5.77, 5.552, -4.318], [0.0, 8.883, -1.963], [3.846, 8.883, -1.963], [1.923, 12.214, -1.963], [0.0, 2.221, -1.963], [5.77, 12.214, -1.963], [3.846, 2.221, -1.963], [1.923, 5.552, -1.963], [5.77, 5.552, -1.963], [1.923, 9.993, -1.178], [5.77, 9.993, -1.178], [3.846, 13.324, -1.178], [1.923, 3.331, -1.178], [0.0, 0.0, -1.178], [5.77, 3.331, -1.178], [3.846, 6.662, -1.178], [0.0, 6.662, -1.178], [1.923, 9.993, 1.178], [5.77, 9.993, 1.178], [3.846, 13.324, 1.178], [1.923, 3.331, 1.178], [7.693, 13.324, 1.178], [5.77, 3.331, 1.178], [3.846, 6.662, 1.178], [7.693, 6.662, 1.178], [3.846, 11.104, 1.963], [0.0, 11.104, 1.963], [5.77, 1.11, 1.963], [3.846, 4.442, 1.963], [1.923, 1.11, 1.963], [0.0, 4.442, 1.963], [5.77, 7.773, 1.963], [1.923, 7.773, 1.963], [3.846, 11.104, 4.318], [7.693, 11.104, 4.318], [5.77, 1.11, 4.318], [3.846, 4.442, 4.318], [1.923, 1.11, 4.318], [7.693, 4.442, 4.318], [5.77, 7.773, 4.318], [1.923, 7.773, 4.318], [5.77, 12.214, 5.104], [1.923, 12.214, 5.104], [0.0, 2.221, 5.104], [5.77, 5.552, 5.104], [3.846, 2.221, 5.104], [1.923, 5.552, 5.104], [0.0, 8.883, 5.104], [3.846, 8.883, 5.104], [1.899, 12.304, 7.401], [0.058, 8.829, 7.45], [3.874, 8.949, 7.46], [-0.001, 2.29, 7.474], [5.729, 12.272, 7.461], [3.777, 2.176, 7.507], [5.862, 5.595, 7.507], [1.967, 5.6, 7.503], [1.919, 10.086, 8.068], [5.876, 10.001, 8.14], [7.656, 0.009, 8.271], [5.617, 3.386, 8.304], [3.932, 6.684, 8.308], [1.916, 3.396, 8.349], [3.78, 13.276, 8.418], [0.086, 6.67, 8.458], [6.769, 1.89, 9.752], [4.73, 8.486, 9.804], [3.763, 4.57, 9.875], [5.278, 11.427, 9.974], [1.681, 10.823, 10.252], [1.118, 6.015, 10.725], [0.08, 12.811, 10.704], [3.148, 12.858, 10.77], [7.267, 7.788, 10.912], [1.582, 1.236, 11.029], [3.427, 6.868, 11.028], [5.431, 0.374, 11.09], [1.683, 3.586, 10.879], [5.768, 5.957, 11.286], [7.32, 10.109, 11.096], [5.584, 3.487, 11.204], [3.734, 10.197, 11.426], [1.802, 8.613, 11.838], [3.652, 2.127, 11.991], [7.458, 2.109, 12.318], [5.481, 8.634, 12.41], [3.401, 4.771, 12.721], [5.585, 11.45, 12.814], [1.614, 11.307, 12.86], [7.593, 4.667, 12.872], [7.582, 7.234, 13.342], [1.729, 0.534, 13.339], [5.487, 0.641, 13.467], [3.504, 7.26, 13.485], [5.447, 3.281, 13.794], [3.56, 9.885, 13.889], [1.736, 3.124, 13.967], [7.446, 9.836, 13.915], [5.546, 5.848, 14.45], [3.608, 12.468, 14.566], [1.67, 5.763, 14.613], [7.449, 12.487, 14.515], [3.632, 1.722, 15.134], [1.674, 8.381, 15.131], [7.421, 1.731, 15.141], [5.519, 8.372, 15.156], [3.639, 4.307, 15.663], [1.663, 10.971, 15.662], [7.412, 4.292, 15.658], [5.536, 10.966, 15.656], [3.606, 6.901, 16.259], [1.675, 0.263, 16.217], [7.439, 6.898, 16.235], [5.53, 0.241, 16.262], [5.525, 2.848, 16.831], [3.601, 9.515, 16.797], [1.679, 2.866, 16.825], [7.445, 9.506, 16.819], [3.589, 12.098, 17.385], [1.673, 5.423, 17.409], [7.457, 12.099, 17.384], [5.526, 5.432, 17.384], [3.596, 1.362, 17.969], [1.677, 8.007, 17.96], [7.455, 1.356, 17.972], [5.524, 8.012, 17.972], [3.602, 3.963, 18.561], [1.681, 10.611, 18.51], [7.445, 3.957, 18.567], [5.518, 10.622, 18.506], [5.514, 13.23, 19.104], [3.603, 6.562, 19.116], [1.69, 13.222, 19.096], [7.444, 6.558, 19.113], [3.605, 9.13, 19.64], [1.686, 2.486, 19.682], [7.44, 9.131, 19.645], [5.517, 2.497, 19.657], [3.604, 11.701, 20.228], [1.68, 5.063, 20.242], [7.447, 11.725, 20.181], [5.52, 5.052, 20.284]]}, "structure_relaxed_in_r2scan": {"lattice_angstrom": [[7.693, 0.0, 0.0], [0.0, 13.324, 0.0], [1.656, -0.621, 38.028]], "species": ["Pd", "Pd", "Pd", "Pd", "Pd", "Pd", "Pd", "Pd", "Nb", "Nb", "Nb", "Nb", "Pd", "Pd", "Pd", "Pd", "Si", "Si", "Pd", "Si", "Si", "Si", "Pd", "Pd", "Pd", "Pd", "Si", "Si", "Pd", "Pd", "Pd", "Pd", "Si", "Pd", "Si", "Si", "Si", "Si", "Si", "Si", "Si", "Si", "Si", "Si", "Si", "Si", "Si", "Si", "Si", "Si", "Si", "Si", "Si", "Si", "Si", "Si", "Si", "Si", "Si", "Si", "Si", "Si", "Si", "Si", "Si", "Si", "Si", "Si", "Si", "Si", "Si", "Si", "Si", "Si", "Si", "Si", "Si", "Si", "Si", "Si", "Si", "Si", "Si", "Si", "Si", "Si", "Si", "Si", "Si", "Si", "Si", "Si", "Si", "Si", "Si", "Si", "Si", "Si", "Si", "Si", "Si", "Si", "Si", "Si", "Si", "Si", "Si", "Si", "Si", "Si", "Si", "Si", "Si", "Si", "Si", "Si", "Si", "Si", "Si", "Si", "Si", "Si", "Si", "Si", "Si", "Si", "Si", "Si", "Si", "Si", "Si", "Si", "Si", "Si", "Si", "Si", "Si", "Si", "Si", "Si", "Si", "Si", "Si", "Si", "Si", "Si", "Pd", "Pd", "Pd", "Pd", "Si", "Pd", "Pd", "Pd", "Si", "Si", "Si", "Si", "Si", "Pd", "Pd", "Si", "Si", "Pd", "Pd", "Pd", "Pd", "Nb", "Nb", "Nb", "Nb", "Pd", "Pd", "Pd", "Pd", "Pd", "Pd", "Pd", "Pd", "Pd", "Pd", "Pd", "Pd", "Nb", "Nb", "Nb", "Nb", "Pd", "Pd", "Pd", "Pd", "Pd", "Pd", "Pd", "Pd", "Pd", "Pd", "Pd", "Pd", "Nb", "Nb", "Nb", "Nb", "Pd", "Pd", "Pd", "Pd", "Pd", "Pd", "Pd", "Pd", "Pd", "Pd", "Pd", "Pd", "Nb", "Nb", "Nb", "Nb", "Pd", "Pd", "Pd", "Pd"], "cartesian_positions_angstrom": [[7.67, 8.278, -17.12], [3.895, 8.282, -17.151], [5.825, 1.605, -17.171], [1.908, 1.602, -17.129], [-0.01, 10.86, -16.72], [3.89, 10.862, -16.712], [5.784, 4.204, -16.576], [1.926, 4.205, -16.542], [3.848, 13.322, -16.102], [7.728, 13.322, -16.093], [1.979, 6.821, -16.096], [5.758, 6.793, -16.053], [1.938, 9.458, -15.557], [3.887, 2.612, -15.472], [5.792, 9.478, -15.372], [7.676, 2.689, -15.295], [0.039, 5.354, -15.051], [5.797, 1.171, -14.726], [3.836, 5.353, -14.658], [1.925, 1.354, -14.634], [0.027, 10.625, -14.306], [3.838, 10.575, -14.282], [1.959, 12.215, -14.14], [5.774, 12.021, -14.026], [0.019, 7.935, -13.988], [3.827, 8.056, -13.904], [1.953, 6.525, -13.486], [5.727, 6.634, -13.458], [1.456, 4.062, -13.322], [6.215, 4.208, -13.388], [3.907, 0.767, -13.266], [7.674, 0.736, -13.232], [3.848, 3.349, -13.256], [1.84, 9.836, -12.839], [5.788, 12.061, -11.611], [1.927, 12.049, -11.55], [0.014, 2.371, -11.546], [7.692, 8.721, -11.509], [3.841, 8.748, -11.482], [1.896, 5.554, -11.289], [5.803, 5.557, -11.292], [3.878, 2.202, -11.206], [0.007, 13.225, -10.83], [5.776, 9.877, -10.747], [3.867, 13.158, -10.759], [5.819, 3.312, -10.539], [1.914, 3.295, -10.553], [3.849, 6.62, -10.526], [1.938, 9.865, -10.492], [0.004, 6.642, -10.462], [0.006, 13.346, -8.386], [5.774, 9.966, -8.35], [3.85, 13.301, -8.345], [5.797, 3.33, -8.192], [1.911, 3.332, -8.198], [3.853, 6.65, -8.195], [1.918, 9.983, -8.178], [-0.002, 6.668, -8.153], [5.773, 1.086, -7.502], [1.929, 1.086, -7.502], [7.664, 11.124, -7.512], [3.875, 11.099, -7.491], [3.854, 4.429, -7.445], [5.764, 7.79, -7.442], [0.006, 4.445, -7.419], [1.933, 7.763, -7.427], [5.77, 7.773, -5.104], [1.923, 7.773, -5.104], [0.0, 11.104, -5.104], [5.77, 1.11, -5.104], [3.846, 11.104, -5.104], [1.923, 1.11, -5.104], [0.0, 4.442, -5.104], [3.846, 4.442, -5.104], [0.0, 8.883, -4.318], [3.846, 8.883, -4.318], [1.923, 12.214, -4.318], [0.0, 2.221, -4.318], [5.77, 12.214, -4.318], [3.846, 2.221, -4.318], [1.923, 5.552, -4.318], [5.77, 5.552, -4.318], [0.0, 8.883, -1.963], [3.846, 8.883, -1.963], [1.923, 12.214, -1.963], [0.0, 2.221, -1.963], [5.77, 12.214, -1.963], [3.846, 2.221, -1.963], [1.923, 5.552, -1.963], [5.77, 5.552, -1.963], [1.923, 9.993, -1.178], [5.77, 9.993, -1.178], [3.846, 13.324, -1.178], [1.923, 3.331, -1.178], [0.0, 0.0, -1.178], [5.77, 3.331, -1.178], [3.846, 6.662, -1.178], [0.0, 6.662, -1.178], [1.923, 9.993, 1.178], [5.77, 9.993, 1.178], [3.846, 13.324, 1.178], [1.923, 3.331, 1.178], [7.693, 13.324, 1.178], [5.77, 3.331, 1.178], [3.846, 6.662, 1.178], [7.693, 6.662, 1.178], [3.846, 11.104, 1.963], [0.0, 11.104, 1.963], [5.77, 1.11, 1.963], [3.846, 4.442, 1.963], [1.923, 1.11, 1.963], [0.0, 4.442, 1.963], [5.77, 7.773, 1.963], [1.923, 7.773, 1.963], [3.846, 11.104, 4.318], [7.693, 11.104, 4.318], [5.77, 1.11, 4.318], [3.846, 4.442, 4.318], [1.923, 1.11, 4.318], [7.693, 4.442, 4.318], [5.77, 7.773, 4.318], [1.923, 7.773, 4.318], [5.77, 12.214, 5.104], [1.923, 12.214, 5.104], [0.0, 2.221, 5.104], [5.77, 5.552, 5.104], [3.846, 2.221, 5.104], [1.923, 5.552, 5.104], [0.0, 8.883, 5.104], [3.846, 8.883, 5.104], [1.909, 12.34, 7.398], [0.056, 8.862, 7.455], [3.849, 8.953, 7.465], [0.02, 2.278, 7.463], [5.739, 12.306, 7.484], [3.813, 2.199, 7.486], [5.854, 5.61, 7.523], [1.945, 5.636, 7.481], [1.919, 10.128, 8.077], [5.847, 10.016, 8.111], [7.672, 0.03, 8.289], [5.696, 3.366, 8.228], [3.91, 6.687, 8.304], [1.936, 3.421, 8.266], [3.785, 13.324, 8.405], [0.068, 6.704, 8.47], [6.795, 1.942, 9.811], [4.679, 8.497, 9.805], [4.0, 4.534, 9.839], [5.295, 11.383, 9.99], [1.689, 10.799, 10.277], [1.085, 5.938, 10.894], [0.101, 12.807, 10.732], [3.155, 12.863, 10.775], [7.271, 7.784, 10.764], [1.576, 1.283, 11.063], [3.454, 6.758, 10.947], [5.439, 0.358, 11.039], [1.83, 3.597, 10.664], [5.829, 5.971, 11.432], [7.346, 10.089, 11.168], [5.615, 3.485, 11.307], [3.737, 10.227, 11.47], [1.911, 8.566, 11.634], [3.637, 2.134, 12.023], [7.471, 2.128, 12.406], [5.482, 8.659, 12.397], [3.372, 4.77, 12.658], [5.597, 11.457, 12.812], [1.557, 11.303, 12.882], [7.606, 4.638, 12.981], [7.639, 7.251, 13.26], [1.727, 0.53, 13.352], [5.468, 0.637, 13.444], [3.493, 7.248, 13.446], [5.408, 3.263, 13.839], [3.538, 9.867, 13.886], [1.762, 3.101, 14.044], [7.425, 9.805, 13.968], [5.548, 5.83, 14.457], [3.602, 12.45, 14.569], [1.682, 5.741, 14.622], [7.429, 12.482, 14.544], [3.631, 1.705, 15.175], [1.684, 8.377, 15.122], [7.421, 1.726, 15.163], [5.496, 8.358, 15.143], [3.636, 4.293, 15.697], [1.654, 10.958, 15.67], [7.407, 4.278, 15.701], [5.516, 10.945, 15.656], [3.606, 6.882, 16.248], [1.668, 0.258, 16.219], [7.438, 6.899, 16.193], [5.522, 0.221, 16.267], [5.521, 2.826, 16.859], [3.591, 9.494, 16.808], [1.671, 2.852, 16.879], [7.436, 9.49, 16.827], [3.581, 12.079, 17.379], [1.665, 5.411, 17.434], [7.451, 12.078, 17.403], [5.528, 5.422, 17.383], [3.594, 1.345, 17.978], [1.667, 7.987, 17.95], [7.445, 1.338, 17.985], [5.516, 7.994, 17.972], [3.604, 3.948, 18.582], [1.671, 10.601, 18.524], [7.436, 3.934, 18.603], [5.513, 10.614, 18.517], [5.511, 13.221, 19.126], [3.594, 6.54, 19.132], [1.681, 13.213, 19.11], [7.438, 6.533, 19.118], [3.597, 9.107, 19.632], [1.679, 2.471, 19.696], [7.438, 9.112, 19.636], [5.514, 2.466, 19.689], [3.596, 11.682, 20.2], [1.678, 5.054, 20.273], [7.441, 11.703, 20.188], [5.51, 5.039, 20.3]]}}], "notes_on_the_results": {"notes": ["in all of its cells the two crystals have mixed, so the interface isn't abrupt: the barrier there is that of the mixed layer found, and not of the contact's own crystal and face, and the interface energy includes the heat of that reaction, as far as this thin cell and short search let it go", "the search could add or remove atoms at the chemical potentials given, as if from a reservoir, and the interface energy includes what that gained; had the two crystals been their only source, with pure elements left over, the same cells would give 0.11 J/m², or less if those elements reacted in turn"]}, "run_times": ["structure search with the learned potential PET-MAD, 7 runs (203 to 242 atoms): 1,192 to 1,466 s each on 16 vCPUs (AMD EPYC).", "r²SCAN relaxation in our DFT code, 4 runs (203 to 223 atoms): 258 to 433 s each on 16 vCPUs (AMD EPYC).", "r²SCAN single point in our DFT code (220 atoms): 1,052 s on 16 vCPUs (AMD EPYC).", "r²SCAN single point in our DFT code, 3 runs (203 to 223 atoms): 271 to 365 s each on 16 vCPUs (AMD EPYC)."]}